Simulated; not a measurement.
{"formula": "RbGaS2", "space_group": "C2/c", "property": "effective masses", "method": {"name": "r²SCAN+rVV10 without spin–orbit coupling or phonons, as the bare bands' conductivity masses, averaged over each edge's carriers at 300 K", "program": "The DFT code and BoltzTraP2 26.3.1", "known_error": "In our tests against HSE06 with spin–orbit coupling, r²SCAN's mean masses were 8% off for the electrons of 12 semiconductors and 13% off for the holes of nine, which were mostly too light."}, "notes": ["A carrier's mass is the harmonic mean over directions.", "The distance to the next band is the least at one k-point, among the states within 0.1 eV of the edge.", "Values are capped at 50 mₑ. A heavier mass is only rough, and the interpolation's noise can make it far too light.", "The remaining notes are on the crystal's structure and ground state.", "The gap in r²SCAN+rVV10 is typically 20 to 30% too narrow, by our tests."], "caution": "The crystal's structure or ground state is in some doubt; see the notes after the results.", "structure": {"cell": {"a": 10.458, "b": 10.457, "c": 15.39, "beta": 99.79}, "sites": [["Rb", "8f", 0.0366, 0.1872, 0.394], ["Rb", "8f", 0.2142, 0.4381, 0.106], ["Ga", "8f", 0.1029, 0.1891, 0.6673], ["Ga", "8f", 0.1441, 0.436, 0.833], ["S", "4e", 0, 0.4325, 0.25], ["S", "4e", 0, 0.9425, 0.25], ["S", "8f", 0.0433, 0.3126, 0.9248], ["S", "8f", 0.2072, 0.0628, 0.5785], ["S", "8f", 0.2449, 0.1876, 0.2496]], "relaxed_in": "r²SCAN+rVV10", "starting_structure": "a measured one from the Crystallography Open Database"}, "values": {"electron_mass_mₑ": 0.33, "electron_masses_by_direction_mₑ": {"at 3° from the normal to the ab plane": 0.51, "across that direction": 0.28}, "electron_density_of_states_mass_mₑ": 0.33, "effective_density_of_conduction_states_at_300_K_per_cm3": 4.7e+18, "conduction_bottom_at": "Γ", "distance_to_the_next_conduction_band_eV": 0.28, "hole_mass_mₑ": 1.8, "hole_masses_by_direction_mₑ": {"along a": 1.2, "along b": 1.2, "normal to the ab plane": "over 50"}, "hole_density_of_states_mass_mₑ": 3.4, "effective_density_of_valence_states_at_300_K_per_cm3": 1.6e+20, "valence_top_at": "Γ", "distance_to_the_next_valence_band_eV": 0.0}, "ground_state": {"method": "r²SCAN+rVV10", "program": "dft", "energy_above_hull_meV_per_atom": 0, "magnetic_order": "none"}, "notes_on_the_results": {"notes": ["Holes, whose edge lies at Γ: 1.17 mₑ along a, 1.17 along b and 380 normal to the ab plane, with a harmonic mean of 1.75. Their density-of-states mass, with all bands and valleys, is 3.42 mₑ. Two bands meet at the edge, to within 5 meV.", "The remaining notes are on the crystal's structure and ground state.", "Learned potentials relaxed some other structures of this formula and put them higher, and DFT didn't calculate them, so one may still be lower."]}, "run_times": {"this_property": ["r²SCAN+rVV10 single point with band energies, 7 runs (32 atoms, 16 k-points): from 8 s (bands at 1 k-point) to 3.2 min (bands at 320 k-points) on 16 vCPUs (AMD EPYC), summing to 8.5 min.", "BoltzTraP2, band interpolation and Boltzmann transport (32 atoms, 13 bands, 534 irreducible k-points): 14 s on 4 vCPUs (AMD EPYC).", "Together these used 2.3 vCPU-hours."]}}